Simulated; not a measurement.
{"formula": "La2AuAl3", "space_group": "P6_3/mmc", "property": "orbital make-up of the electronic states", "method": {"name": "r²SCAN, with Löwdin's projections of the states", "program": "our DFT code", "known_error": "In our tests on 61 crystals, our DFT code and VASP agreed within 0.05 eV on a centre and 1 point on a share nine times in ten, but another choice of orbitals often changes a share by 10 to 60% of itself, and typically moves a centre by 0.1 eV, or by 0.3 for an early metal's d and 0.7 for a metal's p."}, "notes": ["Our DFT code projects the states on free atoms' orbitals, made orthogonal by Löwdin's method, and our own script averages over energy, so counts and shares are approximate.", "A shell's centre is the mean energy of the middle 80% of its filled states, over all its element's atoms, and its marks are the means around their 10% and 90% points. Its count includes its share of the bonds, so a formally empty shell has one too.", "Energies are from the Fermi level, and states are counted down to −12 eV, or −17 for La 5d and Al 3p. A shell may have gaps between its marks, so its centre is a mean and needn't be a level. Weight in a distant band can pull a mark far out, and the centre too.", "Densities of states are of both spins, and are converged to about 5%, except beside narrow peaks and in dips. Those at the Fermi level are averaged over about 0.1 eV, so beside a steep edge they take in its tail.", "The rest of the states lies in shells that aren't named, such as most elements' outer s, or in no orbital, as between the atoms. Most metals' empty p shells aren't projected on, so their neighbours' counts and shares take in part of that weight.", "The d shell of La is wide enough to take in part of the neighbours' states, so its weight in the filled states and at the Fermi level can be too high.", "The f shell of La is empty in the free atom, so its count is mixed in from other states, and its weight in the filled states and at the Fermi level depends much on the projection.", "These states are calculated without spin–orbit coupling, which would split Au 5d."], "structure": {"cell": {"a": 5.851, "c": 8.865}, "sites": [["La", "4f", "1/3", "2/3", 0.0794], ["Au", "2a", 0, 0, 0], ["Al", "6h", 0.8339, 0.6678, 0.25]], "relaxed_in": "r²SCAN", "starting_structure": "a calculated one from the Alexandria database"}, "values": {"filled_shells": {"La 5d": {"electrons_per_atom": 2.5, "centre_eV": -2.06, "lower_mark_eV": -5.9, "upper_mark_eV": -0.3}, "La 4f": {"electrons_per_atom": 0.2, "centre_eV": -1.39, "lower_mark_eV": -4.6, "upper_mark_eV": -0.2}, "Au 5d": {"electrons_per_atom": 9.5, "centre_eV": -5.2, "lower_mark_eV": -6.1, "upper_mark_eV": -4.1}, "Al 3p": {"electrons_per_atom": 2.1, "centre_eV": -2.72, "lower_mark_eV": -6.7, "upper_mark_eV": -0.6}}, "states_at_the_fermi_level_per_eV_per_atom": 0.42, "mean_states_per_eV_per_atom_in_ranges_from_the_fermi_level": {"−1.5 to 0 eV": 0.61, "−0.3 to 0 eV": 0.54, "0 to 0.3 eV": 0.38, "0 to 1.5 eV": 0.51}, "shares_at_the_fermi_level_percent": {"La 5d": 51, "Al 3p": 27, "La 4f": 6, "Au 5d": 4, "the rest": 12}, "states_at_the_fermi_level_per_eV_per_atom_of_its_element": {"La 5d": 0.65, "La 4f": 0.074, "Au 5d": 0.095, "Al 3p": 0.23}}, "ground_state": {"method": "r²SCAN", "program": "our DFT code", "energy_above_hull_meV_per_atom": 38, "magnetic_order": "none"}, "notes_on_the_results": {"notes": ["Within 1.5 eV of the Fermi level the density of states, per eV and atom and averaged over about 0.1 eV, is highest (0.79) at +0.80 eV. It stays above half of that from +0.23 to +1.13 eV. Within 1.5 eV of the Fermi level it is lowest (0.31) at +1.20 eV."]}, "run_times": {"this_property": ["Our DFT code, r²SCAN single point with density of states (12 atoms, 196 k-points, 1,352-point k-mesh for the density of states): 16 s on 16 vCPUs (AMD EPYC)."]}}